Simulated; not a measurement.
{"series": "One layer on HfSSe (S–Hf–Se from the bottom), antiparallel, on a common lattice", "what_changes": "the upper layer", "about": "These values are gathered from the members' own records, and the series may have further members that aren't given here. A pair of members is compared in the methods that have both. The methods disagree on it if two put it in opposite orders, each by more than any stated margin, and it's otherwise too close to tell if one is within that margin. Signs are counted likewise. A percentage is null where the mean size is within the margin. Agreement between methods doesn't show that they're right.", "quantities": [{"quantity": "the size of the change in the potential's step between the two hollow stackings, in mV", "methods_and_checks": ["Plane-wave PAW DFT in VASP, for free-standing layers with static nuclei, each in its method's own structure. Any values in HSE06 or the RPA are instead single points on the r²SCAN+rVV10 structures. Each layer's type of structure is assumed, and it may never have been made in that form. r²SCAN+rVV10's steps are 10% off measured ones in bilayers and 20% in thicker stacks, for BN and dichalcogenides. It puts MoS₂'s above those of WS₂, MoSe₂ and WSe₂, where the one study of all four puts it lowest. Barriers, binding energies and gaps weren't checked against measurements, and the one wall's width that was is 51% too large. "], "members": [{"member": "HfSSe (Se–Hf–S from the bottom)", "r²SCAN+rVV10": 130.9, "LDA": 233.0, "HSE06-D3(BJ)": 114.1}, {"member": "HfSSe (S–Hf–Se from the bottom)", "r²SCAN+rVV10": 79.5, "LDA": 156.8, "HSE06-D3(BJ)": 63.1}], "agreement": {"margin": 1.0, "all methods": {"on_each_member's_sign": {"agree": 2, "disagree": 0}, "on_each_pair's_order": {"agree": 1, "disagree": 0}}, "LDA against r²SCAN+rVV10": {"on_each_member's_sign": {"agree": 2, "disagree": 0}, "on_each_pair's_order": {"agree": 1, "disagree": 0}, "mean_difference": 89.7, "mean_absolute_difference_as_percent_of_the_mean_size": 85.3, "mean_absolute_difference_in_changes_between_members_as_percent_of_their_mean_size": 48.2}, "HSE06-D3(BJ) against r²SCAN+rVV10": {"on_each_member's_sign": {"agree": 2, "disagree": 0}, "on_each_pair's_order": {"agree": 1, "disagree": 0}, "mean_difference": -16.6, "mean_absolute_difference_as_percent_of_the_mean_size": 15.8, "mean_absolute_difference_in_changes_between_members_as_percent_of_their_mean_size": 0.8}}}, {"quantity": "the barrier to sliding out of the lower hollow, in meV per cell"}, {"quantity": "the binding energy, in meV/Å²"}, {"quantity": "the spacing in the lower hollow, in Å", "methods_and_checks": ["Plane-wave PAW DFT in VASP, for free-standing layers with static nuclei, each in its method's own structure. Any values in HSE06 or the RPA are instead single points on the r²SCAN+rVV10 structures. Each layer's type of structure is assumed, and it may never have been made in that form. r²SCAN+rVV10's steps are 10% off measured ones in bilayers and 20% in thicker stacks, for BN and dichalcogenides. It puts MoS₂'s above those of WS₂, MoSe₂ and WSe₂, where the one study of all four puts it lowest. Barriers, binding energies and gaps weren't checked against measurements, and the one wall's width that was is 51% too large. "], "members": [{"member": "HfSSe (Se–Hf–S from the bottom)", "r²SCAN+rVV10": 3.203, "LDA": 2.974}, {"member": "HfSSe (S–Hf–Se from the bottom)", "r²SCAN+rVV10": 3.147, "LDA": 2.939}], "agreement": {"margin": 0.005, "all methods": {"on_each_member's_sign": {"agree": 2, "disagree": 0}, "on_each_pair's_order": {"agree": 1, "disagree": 0}}, "LDA against r²SCAN+rVV10": {"on_each_member's_sign": {"agree": 2, "disagree": 0}, "on_each_pair's_order": {"agree": 1, "disagree": 0}, "mean_difference": -0.218, "mean_absolute_difference_as_percent_of_the_mean_size": 6.9, "mean_absolute_difference_in_changes_between_members_as_percent_of_their_mean_size": 37.5}}}, {"quantity": "the gap in the hollow that is lower in r²SCAN+rVV10, in eV", "methods_and_checks": ["Plane-wave PAW DFT in VASP, for free-standing layers with static nuclei, each in its method's own structure. Any values in HSE06 or the RPA are instead single points on the r²SCAN+rVV10 structures. Each layer's type of structure is assumed, and it may never have been made in that form. r²SCAN+rVV10's steps are 10% off measured ones in bilayers and 20% in thicker stacks, for BN and dichalcogenides. It puts MoS₂'s above those of WS₂, MoSe₂ and WSe₂, where the one study of all four puts it lowest. Barriers, binding energies and gaps weren't checked against measurements, and the one wall's width that was is 51% too large. "], "members": [{"member": "HfSSe (Se–Hf–S from the bottom)", "r²SCAN+rVV10": 1.074, "LDA": 0.386, "HSE06": 1.47}, {"member": "HfSSe (S–Hf–Se from the bottom)", "r²SCAN+rVV10": 1.057, "LDA": 0.39, "HSE06": 1.462}], "agreement": {"margin": 0.02, "all methods": {"on_each_member's_sign": {"agree": 2, "disagree": 0}, "on_each_pair's_order": {"agree": 0, "disagree": 0, "too_close_to_tell": 1}}, "LDA against r²SCAN+rVV10": {"on_each_member's_sign": {"agree": 2, "disagree": 0}, "on_each_pair's_order": {"agree": 0, "disagree": 0, "too_close_to_tell": 1}, "mean_difference": -0.677, "mean_absolute_difference_as_percent_of_the_mean_size": 63.6, "mean_absolute_difference_in_changes_between_members_as_percent_of_their_mean_size": null}, "HSE06 against r²SCAN+rVV10": {"on_each_member's_sign": {"agree": 2, "disagree": 0}, "on_each_pair's_order": {"agree": 0, "disagree": 0, "too_close_to_tell": 1}, "mean_difference": 0.4, "mean_absolute_difference_as_percent_of_the_mean_size": 37.6, "mean_absolute_difference_in_changes_between_members_as_percent_of_their_mean_size": null}}}]}